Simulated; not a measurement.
{"formula": "C6H11NO4", "space_group": "C2", "property": "refractive index and optical absorption", "method": {"name": "r²SCAN+rVV10 by independent particles, moved to HSE06's gap, without excitons, local fields, phonons or spin–orbit coupling", "program": "dft", "known_error": "In our tests on three crystals of molecules or rare-gas atoms the refractive index was 6 to 9% too high, partly because their relaxed cells are denser than the measured ones."}, "notes": ["The onsets rest on HSE06's gap, which is too narrow in such crystals, and leave out excitons, which lower a real edge and so take back much of that error, or reverse it. In our two tests, that gap lay 0.3 and 0.4 eV above the measured edge of absorption.", "Coordinates of k are in the reciprocal axes of the conventional cell.", "The remaining notes are on the crystal's structure and ground state.", "In a crystal of molecules, the gap in r²SCAN+rVV10 was typically 35 to 45% narrower than by G₀W₀ in our tests."], "structure": {"cell": {"a": 10.206, "b": 4.518, "c": 15.824, "beta": 102.1}, "sites": [["C", "4c", 0.051, 0, 0.2739], ["C", "4c", 0.0849, 0.1328, 0.7665], ["C", "4c", 0.1264, 0.1833, 0.3475], ["C", "4c", 0.1524, 0.9762, 0.8496], ["C", "4c", 0.1596, 0.7978, 0.5697], ["C", "4c", 0.2162, 0.6299, 0.1101], ["H", "4c", -0.0049, 0.806, 0.9011], ["H", "4c", 0.0099, 0.1787, 0.9087], ["H", "4c", 0.04, 0.7776, 0.2993], ["H", "4c", 0.0715, 0.3656, 0.7814], ["H", "4c", 0.0581, 0.727, 0.5696], ["H", "4c", 0.1148, -0.0226, 0.2269], ["H", "4c", 0.1205, -0.0432, 0.9757], ["H", "4c", 0.1715, 1.0352, 0.5815], ["H", "4c", 0.1517, 0.1268, 0.721], ["H", "4c", 0.1731, 0.7445, 0.8387], ["H", "4c", 0.1866, 0.7402, 0.5087], ["O", "4c", 0.0764, 0.3548, 0.3906], ["O", "4c", 0.1088, 0.5195, 0.1236], ["O", "4c", 0.2263, 0.863, 0.0689], ["O", "4c", 0.2416, 0.6338, 0.6397], ["N", "4c", 0.0632, -0.0161, 0.9131]], "relaxed_in": "r²SCAN+rVV10", "starting_structure": "a measured one from the Crystallography Open Database"}, "values": {"refractive_index_at_long_wavelengths": 1.58, "electronic_permittivity": 2.5, "refractive_index_at_589_nm": 1.59, "refractive_index_at_589_nm_by_polarisation": {"perpendicular to the ab plane": 1.56, "along b": 1.59, "along a": 1.63}, "birefringence_at_long_wavelengths": 0.059, "birefringence_at_589_nm": 0.063, "abbe_number": 66, "onset_of_direct_absorption_at_1_per_μm_eV": 6.83, "onset_above_band_gap_eV": 0.41, "onset_of_direct_absorption_at_10_per_μm_eV": 7.44, "direct_absorption_at_589_nm_per_μm": 0, "efficiency_of_an_ideal_solar_cell_0.5_μm_thick_by_direct_absorption_percent": 0.0}, "ground_state": {"method": "r²SCAN+rVV10", "program": "dft", "energy_above_hull_meV_per_atom": 137, "magnetic_order": "none"}, "notes_on_the_results": {"notes": ["Every transition is moved up by 1.31 eV, which makes the least direct gap 6.42 eV, as in HSE06. That is also its band gap.", "The transition across r²SCAN+rVV10's least direct gap, at the zone-boundary point k = (1, 0, −0.5), is forbidden or nearly so: its Kane energy 2|p|²/m is under 0.01 eV. The first transition at that point whose mean Kane energy is 1 eV or more lies 1.67 eV higher.", "Direct absorption that is under 1 per μm, but can still matter in a thick piece, begins at the least direct gap of 6.42 eV.", "Some polarisation reaches 1 per μm at 6.78 eV, and at 6.95 eV all of them do, a spread of 0.17 eV. The first polarisation lies at 41° from c and the last at 31° from c, 72° apart. In between, the strongest absorption falls back to 1.6 per μm, at 6.90 eV.", "Up to 13 eV, the mean ε₂, smoothed by 0.1 eV, has peaks of 3.2 at 8.1 eV and 1.9 at 10.0 eV.", "The remaining notes are on the crystal's structure and ground state.", "Its volume ends 9% smaller and its cell's c ends 8% shorter than in the measured structure from which it began. The calculation leaves out thermal and zero-point expansion."]}, "run_times": {"this_property": ["HSE06 single point with band energies (44 atoms, 15 k-points, bands at 6 k-points): 44 s on 16 vCPUs (Intel Xeon).", "r²SCAN+rVV10 single point with independent-particle optics (44 atoms, 54 k-points, 159 bands, k·p interpolation between the k-points): 35 s on 16 vCPUs (Intel Xeon).", "r²SCAN+rVV10 single point with independent-particle optics (44 atoms, 54 k-points, 1 k-point for the optics, 67 empty bands): 33 s on 16 vCPUs (Intel Xeon).", "Together these used 30 vCPU-minutes."]}}